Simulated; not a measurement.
{"formula": "CdSe2O5", "space_group": "C2/c", "property": "Bader charges", "method": {"name": "r²SCAN, with Bader's analysis of the density", "program": "our DFT code", "known_error": "In our tests on over 100 crystals, our DFT code's and VASP's mean charges of an element differed by 0.01 e in the median, and by about 0.3 e at most, in perchlorates, where our DFT code's match a calculation with all the electrons."}, "notes": ["Sites are numbered by element in the order of the structure's list, and are given only where an element's atoms differ by 0.05 e or more.", "A Bader charge is not an oxidation state: in a salt it's usually smaller, and in an alloy it also counts how the atoms share the space.", "Our own script averages the atoms' charges, and gives any maximum of the density on a bond between two like atoms of a non-metal or metalloid to those atoms.", "The remaining notes are on the crystal's structure and ground state.", "The gap in r²SCAN is typically 20 to 30% too narrow, by our tests."], "structure": {"cell": {"a": 8.116, "b": 11.36, "c": 6.063, "beta": 119.63}, "sites": [["Cd", "4e", 0, 0.0869, 0.25], ["Se", "8f", 0.1449, 0.3576, 0.1197], ["O", "4e", 0, 0.4149, 0.25], ["O", "8f", 0.1596, 0.0657, 0.6826], ["O", "8f", 0.2002, 0.2212, 0.2302]], "relaxed_in": "r²SCAN", "starting_structure": "a measured one from the Crystallography Open Database"}, "values": {"mean_charges_e": {"Cd": 1.44, "Se": 2.09, "O": -1.12}, "charges_of_unlike_sites_e": {"O1": -1.08, "O2": -1.14, "O3": -1.12}, "mean_basin_volumes_Å3": {"Cd": 14.5, "Se": 15.6, "O": 15.2}}, "ground_state": {"method": "r²SCAN", "program": "our DFT code", "energy_above_hull_meV_per_atom": 0, "magnetic_order": "none"}, "run_times": {"this_property": ["Our DFT code, r²SCAN single point with Bader charges (16 atoms, 160 k-points): 10 s on 16 vCPUs (AMD EPYC)."]}}